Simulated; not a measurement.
{"property": "adsorption energy", "adsorbate": "TiCl4", "adsorbate_name": "titanium tetrachloride", "adsorbate_formula": "Cl4Ti", "surface": "bare TaC(100)", "series": ["Adsorption of the compounds MCl4 on bare TaC(100), changing the central atom M", "Adsorption of TiCl4 on the bare (100) faces of cubic nitrides and carbides, changing the compound"], "definition": "The energy of the slab with one adsorbate, less those of the relaxed clean slab and the free adsorbate, so that a negative one means binding. It has no zero-point, thermal or spin–orbit term.", "method": "Plane-wave PAW DFT, with a dipole correction and Gaussian smearing of 0.2 eV, extrapolated to none. r²SCAN+rVV10 relaxed the slabs at a cutoff of 570 eV with a shifted 3×3 mesh, and their energies are single points with a shifted 4×4 mesh. rev-vdW-DF2 and vdW-DF2 each relaxed the lowest structure and its references again, with no search of its own (so a looser form may be lower in it) and with the slab scaled to its own lattice, at 510 eV (570 for vdW-DF2). The free adsorbate is in a box, at Γ with 0.01 eV of smearing. The DFT code's cutoffs are the middle of a smooth edge, and its single points have its search for lower electronic states. The slab's runs have no spin, and that with the adsorbate was tested for a magnetic state.", "slab": "The slab was cut from the bulk crystal, with 4 atomic layers. The lowest 2 are held at the bulk's places. Its cell has 52 Ta and 52 C, and one adsorbate on one side, which is 0.78 per nm².", "search": "The learned potential PET-MAD with D3 and another learned potential proposed poses from 208 starts and 48 further moves. DFT took a few steps in 3 trials, and went on to relax 1. The search was for the whole molecule, and didn't look for its reactions, whose products may lie much lower. Starts were put in contact, so a barrier may lie between the gas and a structure here.", "known_errors": "Against 5 measured energies of small molecules on RuO₂, IrO₂ and TiN, r²SCAN+rVV10 failed our check. It missed them by 0.47 eV on average (41% of their mean), mostly binding too strongly. The other methods' errors in the energies were 31% in rev-vdW-DF2, 17% in vdW-DF2 and 36% in RPBE. None of those adsorbates had Cl or Ti. Against the RPA on its own structures, on Cu, Ru, Mo and TiN, r²SCAN+rVV10 bound molecules more strongly by 0.42 eV on average (44%, in 38 cases), and atoms and radicals by 0.45 eV (12%, in 17). rev-vdW-DF2 did so by 21% and 13%. In 70 random cases, two searches that were at least as thorough as this one differed by over 0.05 eV in five (by up to 1.2 eV, or about 50%), and in a sixth only one of them found a minimum with the molecule whole. So a lower structure is missed in a few per cent or more. In 25 cases, 1.3 to 2 times the area moved the energy by 0.02 eV on average (1%), and 0.19 at most. On ten metallic faces two more held layers moved CO's and O's energies by 0.06 eV on average (2%), and by 0.13 at most.", "adsorption_energy_eV": {"r²SCAN+rVV10": -4.72, "rev-vdW-DF2": -4.24, "vdW-DF2": -3.37}, "agreement": "The 3 functionals agree on the sign. They span 1.35 eV, or 29% of r²SCAN+rVV10's value.", "log10_of_the_desorption_rate_per_s": {"about": "Only an estimate, which takes the binding energy for the barrier. Its prefactor of 1e16 per second is assumed, and could be off by two or three powers of ten. Each 0.1 eV of error in the energy is about another, and r²SCAN+rVV10 mostly binds too strongly, so the true rate is probably higher, and may lie outside the range. A reaction may come first.", "150 °C": {"r²SCAN+rVV10": -40, "range_over_the_functionals": [-40, -24]}, "300 °C": {"r²SCAN+rVV10": -26, "range_over_the_functionals": [-26, -14]}}, "in_r²SCAN+rVV10": {"geometry": {"about": "A bond here is a distance within 0.4 Å of the sum of two covalent radii, or 0.3 Å with H.", "binding": "Its Ti is bonded to 1 C of the surface; 4 of its Cl are each bonded to 1 Ta of the surface.", "bonds_to_the_surface": {"adsorbate Ti (which had bonds to 4 Cl) to surface C (which had bonds to 5 Ta)": {"ang": [1.98], "bond_index_ICOBI": [0.91]}, "adsorbate Cl (which had bonds to 1 Ti) to surface Ta (which had 5 C among its neighbours)": {"ang": [2.56, 2.56, 2.56, 2.56], "bond_index_ICOBI": [0.42, 0.42, 0.42, 0.42]}}, "height_of_its_lowest_Ti_over_the_outermost_C_and_Ta_ang": 2.16, "its_most_changed_bonds_free_and_adsorbed_ang": {"Ti–Cl": [[2.172, 2.39], [2.172, 2.39], [2.172, 2.39], [2.172, 2.39]]}, "largest_move_in_the_slab_but_for_H_ang": {"Ta": 0.29}, "shortest_distance_to_its_periodic_images_ang": 6.81}, "parts_of_the_energy_eV": {"straining_the_slab": 0.93, "straining_the_adsorbate": 3.16, "joining_the_two_in_those_shapes": -8.81}, "rVV10's_term_within_the_whole_eV": -0.7, "bader_charges_e": {"net_on_the_adsorbate's_atoms": -0.9, "at_its_closest_bonds_before_and_after": {"adsorbate Ti (which had bonds to 4 Cl)": [2.03, 1.77], "surface C (which had bonds to 5 Ta)": [-1.88, -2.02], "adsorbate Cl (which had bonds to 1 Ti)": [-0.51, -0.67], "surface Ta (which had 5 C among its neighbours)": [1.98, 2.04]}}, "dipole_of_the_free_adsorbate_debye": 0.0, "work_function_clean_and_covered_eV": [3.62, 4.19], "d_band_centre_of_the_clean_site_from_the_fermi_level_eV": {"Ta": 0.38}, "vibrations": {"about": "Harmonic and unscaled. The slab is fixed but for atoms bonded to the adsorbate (unless 6.5 or more times as heavy as their partner), so some modes are partly the slab's. The zero-point change is with all of it fixed. The adsorbed list has only modes with over 12% of their kinetic energy on the adsorbate, so it may lack the Ti–C stretching against the surface, in which mostly the slab's lighter atom moves. Modes against the surface are rough, and those under 100 cm⁻¹ aren't listed.", "free_per_cm": [505, 502, 502, 384, 133, 133, 133, 113, 113], "adsorbed_per_cm": [344, 344, 334, 262, 238, 214, 210, 210, 184, 168, 157, 157, 145, 145, 107], "change_of_zero_point_energy_on_adsorption_eV": 0.04}, "structure": {"about": "In Å, from the slab's nearest atom, with z along the outward normal.", "cell_ang": [[11.354, 0.0, 0.0], [0.0, 11.354, 0.0], [0.0, 0.0, 28.0]], "adsorbate": ["Ti 0.00 0.00 1.98", "Cl 0.46 -2.31 2.41", "Cl 2.31 0.46 2.41", "Cl -0.46 2.30 2.42", "Cl -2.30 -0.46 2.42"], "nearest_atoms_of_the_slab": ["C 0.00 0.00 0.00", "Ta 0.44 -2.25 -0.15", "Ta 2.25 0.44 -0.15", "Ta -2.26 -0.44 -0.15", "Ta -0.44 2.26 -0.15", "C 0.88 -4.39 -0.14", "C 4.39 0.88 -0.14", "C -4.39 -0.88 -0.14", "C -0.88 4.39 -0.14", "C -1.77 -2.64 -0.15", "C 2.64 -1.76 -0.15", "C -2.64 1.77 -0.15", "C 1.76 2.64 -0.15"]}}, "as_the_other_functionals_relaxed_it": {"rev-vdW-DF2": {"lattice_longer_by_percent": 0.2, "bond_from_its_Ti_to_C_ang": 1.99}, "vdW-DF2": {"lattice_longer_by_percent": 2.3, "bond_from_its_Ti_to_C_ang": 2.0}}, "orbital_levels_from_the_vacuum_eV": {"about": "An empty level within 1.2 eV of the vacuum is left out.", "r²SCAN+rVV10": {"free_adsorbate": {"highest_filled": -8.6, "lowest_empty": -4.53}}}, "runs_below": "They are those on the slab with its adsorbate, and any that ran out of memory. The references' had like inputs, and are left out with their warnings. The first steps were stopped after six on purpose, which the DFT code can call a failure.", "run_times": ["run in the DFT code that needed more memory, 8 runs: 173 to 455 s each on 8 vCPUs (AMD EPYC, Intel Xeon).", "relaxations with a learned potential, and not DFT (109 atoms): 17 s on one shared H100.", "search for poses with the learned potential PET-MAD-S 1.6.0 and D3 (109 atoms): 1,142 s on 16 vCPUs (AMD EPYC).", "r²SCAN+rVV10 first steps from several poses in the DFT code (109 atoms): 1,786 s on 16 vCPUs (Intel Xeon).", "r²SCAN+rVV10 forces at displaced structures, for vibrations, in the DFT code (109 atoms): 11,058 s on 16 vCPUs (AMD EPYC).", "r²SCAN+rVV10 single point (109 atoms): 1,371 s on 32 vCPUs (AMD EPYC).", "run in the DFT code that needed more memory: 1,118 s on 16 vCPUs (AMD EPYC).", "rev-vdW-DF2 relaxation (109 atoms): 216 s on 16 vCPUs (AMD EPYC).", "rev-vdW-DF2 single point (109 atoms): 177 s on 16 vCPUs (AMD EPYC).", "vdW-DF2 relaxation (109 atoms): 462 s on 16 vCPUs (Intel Xeon).", "vdW-DF2 single point (109 atoms): 265 s on 16 vCPUs (AMD EPYC)."]}